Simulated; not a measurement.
{"title": "A matched pair for the selective deposition of HfO₂: HfCl₄, with BuSH as the inhibitor, on Cu(111) and on La₂O₃", "precursor": "HfCl₄ [hafnium tetrachloride]", "inhibitor": "BuSH [butanethiol]", "co-reactant": "H₂O [water]", "series": ["Selective deposition: HfCl₄ [hafnium tetrachloride], after BuSH [butanethiol], on two surfaces. The first is bare Cu(111), and the second is each member in turn"], "method": "Plane-wave PAW DFT, on periodic slabs. Learned potentials quenched any glass and proposed the poses and paths, and r²SCAN+rVV10 refined the lowest, so it gives the structures, bond lengths and charges. The other functionals' energies are single points on those structures, with hybrids only where the slab has a gap. A lower pose or path may exist, and only a few sorts of first reaction were searched. On a layer those were up to three sorts at what is left of the surface, and one attack on the inhibitor.", "known_errors": "Such calculations failed our test of whether they predict a measured selectivity. A kinetic rule, which we fixed beforehand, turned their energies into a call of growth on one surface, on the other, or with no selectivity. It was right for 22 of 50 published cases (44%), where always saying “no selectivity” is right for 25. Of the 25 selective cases it got 6 and had 3 backwards, and it called 9 of the other 25 selective. Where all the functionals agreed it was right for 19 of 38. On 24 further cases it got 11, as does that same guess. This tests the slabs, the energies and that rule together, and says nothing of any one energy's accuracy. The simpler comparisons of rates that are given here weren't tested themselves, and neither they nor the methods' agreement should be read as a forecast of whether or where a film grows. Each surface is one small, ideal patch, which is taken to stay as it is. A rate is that of the most reactive site that was found, however scarce, so a face with few such sites can seem as reactive as one with many. Steps, grain boundaries, dirt, later reactions, the precursor's decomposition in the gas and the growth of nuclei are left out, so a ratio of first steps' rates isn't a film's selectivity. This method's transition states missed our check against measurements: r²SCAN+rVV10 put 18 of 19, mostly of small molecules on silicon and metals, lower against the gas than experiments do, and was off by 0.38 eV on average (76% of their mean size, or 3.7 decades in a rate at 250 °C), and rev-vdW-DF2 by 0.30 eV (59%). A second check judged r²SCAN+rVV10's mean errors by pass marks that we fixed beforehand. Its measurements are mostly of small molecules, and its desorptions mostly of weakly bound ones, near 200 K. The 55 free-energy barriers to desorption from metals were 22% off, mostly too high, which passes, but is no better than guessing one value for all (rev-vdW-DF2 was 30% off, mostly too low, and misses). Without Au and Ag r²SCAN+rVV10's error is 32%, which would miss. The 31 on bare oxides and graphite were 18% off, which passes (rev-vdW-DF2 was 29% off, and misses). The 20 prefactors of desorption were 1.5 decades off, mostly too high, which only just passes, but is no better than guessing one value for all. The 16 free-energy barriers to a first reaction on metals were 26% off, mostly too low, which misses (rev-vdW-DF2 was 26% off, mostly too low, and misses). The 14 free-energy barriers to a layer's decomposition on metals were 51% off, mostly too high, which misses, and is no better than guessing one value for all (rev-vdW-DF2 was 50% off, and misses). The worst was four times too high, in a perfect layer that left its fragments no free site, and 3 more layers gave no value. The 10 chances that a precursor reacts at a collision were 4.2 decades off, too high in 8, which misses, and is no better than guessing one value for all (rev-vdW-DF2 was 4.0 decades off, too high in 8, and misses). About half of those references are our estimates from the dose that saturates a face, whereas the calculation is for its best site. The 12 chances that H₂ or CH₄ reacts at a collision with a metal were 1.6 decades off, too high in 12, which passes (rev-vdW-DF2 was 1.0 decades off, too high in 10, and passes). The 43 full layers' densities were 27% off, which misses. On metals the outcome was right for 42 of 43 molecules that react on heating, and 18 of 27 that leave whole, which misses. Another 5 of its slowest cases hadn't ended. No rate was checked for a precursor of Mo, Ru or Hf, on a native oxide, or for any precursor on a layer. The La₂O₃ slab isn't in its lowest form. The values here count from the slab as it was prepared, unless they say otherwise. We didn't test whether a state has taken a lower form.", "definitions": "Energies are electronic ones, in eV, with no zero-point term. A binding energy, a top and a reaction energy count from the surface and the molecule apart, and are negative where they lie lower. A reaction's top is its highest saddle, or what stands in for one, and its products may lie higher still. Its barrier is that top above the whole molecule's bound state, as it's given. No barrier was searched between that state and the gas or a path's start, so the desorption barrier is taken as the binding's size. A reaction's values are those of the site where its path was followed, and its product may lie lower at another. A table of the fastest reaction's rates takes each method's own fastest at each temperature. But on a layer each reaction's way in from the gas was followed too, and gives the top where it's the harder step. A layer's loss counts from the intact layer, with any co-reactant apart. It's that of one of the better-held molecules, so a weaker one may go sooner, and the last ones later. A method that has no value for it is given r²SCAN+rVV10's in the fates. Those and the uptakes are a freshly dosed layer's, before any co-reactant. A star marks what is bound to the surface, and ·H a molecule or ligand that has taken up a hydrogen.", "rates": {"about": "Rates are by transition-state theory, from each named method's energies on r²SCAN+rVV10's structures, with a value for each temperature. The spread is the range of the methods' logarithms. rev-vdW-DF2 and optB88-vdW are close kin, so their agreement shows little. Gases are ideal, with their translation, rigid rotation, symmetry number and spin. Calculated vibrations are r²SCAN+rVV10's harmonic ones, of the whole molecule and of the surface's light atoms that it engages. A small imaginary one counts as real, and any under 50 cm⁻¹ is raised to that. Vibrations from the clean face are r²SCAN+rVV10's harmonic ones for the same sort of state without the inhibitor, so they leave out any entropy that crowding takes. Estimated vibrations come from a rule of ours, which turns a gas's rigid motions into soft vibrations and is fitted to calculated ones, so their prefactors are only typical ones. On 919 calculated states, most of them outside that fit, it misses the free energy's thermal part by 12% on average (about 13-fold in a rate at 280 °C), and by far more with bulky ligands, so it's shifted to match a like calculated state where there is one. Every site is taken to cover 0.2 nm², to match the calculated one, to ignore its neighbours and to trap each molecule that strikes it while it's empty. Desorption follows from that by detailed balance. “At once” marks a constant over kT/h, about 10¹³ s⁻¹, where this theory fails and no spread is given. A reaction's rate is how fast an unreacted site is converted for good, if that were its only reaction. A product can fall back until its by-product leaves, or until a further step uses it up, which is assumed to take a second. Only the time that a site spends unreacted is counted, so a rate can exceed that step's. A reaction with no barrier, whose product lies below the bound molecule, is taken straight from the gas, with no wait as that molecule, so its rate is an upper limit. A layer's group that leaves as a molecule counts as lost only once it's in the gas. An H atom that splits off an arriving molecule on a metal is assumed not to return. The rate includes the wait for a molecule, so it can't exceed the collisions, and methods that all reach that limit may still differ on the barrier. Tunnelling, other conformers and a weakly bound molecule's free gliding are left out, so the spread isn't the whole error. These are single steps on an ideal face, and not rates of growth.", "celsius": [150, 250, 350], "pressures_Pa": {"precursor": 10, "inhibitor": 100, "co-reactant": 100}}, "surfaces": {"Cu(111)": {"is": "bare Cu(111)", "work_function_eV": {"r²SCAN+rVV10": 4.93}}, "La₂O₃": {"is": "hydroxylated hexagonal La₂O₃(0001), with 10.0 OH per nm²", "note": "The ending has many forms. This is the lowest that a search found in this cell, and an adsorbate may bring about a lower one.", "slab's_band_edges_from_the_vacuum_eV": {"r²SCAN+rVV10": {"highest_filled": -4.61, "lowest_empty": -0.85}, "HSE06-D3(BJ)": {"highest_filled": -5.22, "lowest_empty": -0.83}}}}, "precursor_on_the_clean_surfaces": {"Cu(111)": {"cell": "0.88 nm², 64 atoms before the gas, 4×4 k-points and 510 eV", "whole_molecule": {"held_by": "4 bonds between its Hf and the face's Cu and 3 bonds between its Cl and the face's Cu", "shortest_distances_Å": {"its Hf to the face's Cu": 2.51, "its Cl to the face's Cu": 2.43}, "its_most_stretched_bond": "Hf–Cl, by 8%", "bader_charge_of_the_bound_molecule_e": -0.3, "binding_energy_eV": {"r²SCAN+rVV10": -1.24, "rev-vdW-DF2": -0.72, "optB88-vdW": -0.78, "spread": "0.52 eV (42%)"}, "vibrations": "calculated", "desorption": {"log10_prefactor_per_second_at_250_C": 16.5, "log10_rate_constant_per_second": {"r²SCAN+rVV10": [3.0, 5.6, 7.4], "rev-vdW-DF2": [9.2, 10.6, 11.6], "optB88-vdW": [8.5, 10.1, 11.1], "spread": [6.2, 5.0, 4.2]}}}, "fastest_reaction_by_r²SCAN+rVV10_at_250_C": {"equation": "HfCl₄ → HfCl₃* + Cl*", "doubts": ["Some of these results are doubtful; see the notes after them."], "sort": "scission of its Hf–Cl bond", "lengths_at_its_top_Å": {"Hf–Cl, parting": 2.95}, "bader_charge_of_the_gas's_atoms_at_its_end_e": -0.21, "reaction_energy_eV": {"r²SCAN+rVV10": -1.19, "rev-vdW-DF2": -0.71, "optB88-vdW": -0.77, "spread": "0.48 eV (40%)"}, "vibrations": "calculated", "log10_prefactor_per_second_at_250_C": 12.8, "notes_on_the_results": {"doubts": ["By r²SCAN+rVV10 at 250 °C its product mostly falls back, so its rate rests on the assumed further step, and would be higher if that is quicker, as when its parts move apart on the metal or one of them desorbs."]}}}, "La₂O₃": {"cell": "1.20 nm², 108 atoms before the gas, 1×1 k-points and 540 eV", "doubts": ["Some of these results are doubtful; see the notes after them."], "whole_molecule": {"held_by": "2 bonds between its Hf and the face's O, 3 bonds between its Cl and the face's La and 4 hydrogen bonds between its Cl and the face's H", "shortest_distances_Å": {"its Hf to the face's O": 1.97, "its Cl to the face's La": 3.15, "its Cl to the face's H": 2.24}, "its_most_stretched_bond": "Hf–Cl, by 11%", "bader_charge_of_the_bound_molecule_e": -0.33, "binding_energy_eV": {"r²SCAN+rVV10": -3.93, "rev-vdW-DF2": -3.44, "optB88-vdW": -3.64, "HSE06-D3(BJ)": -4.25, "ωB97M-V": -4.02, "spread": "0.81 eV (21%)"}, "vibrations": "calculated", "desorption": {"log10_prefactor_per_second_at_250_C": 19.0, "log10_rate_constant_per_second": {"r²SCAN+rVV10": [-26.5, -17.8, -11.9], "rev-vdW-DF2": [-20.7, -13.1, -8.0], "optB88-vdW": [-23.1, -15.0, -9.6], "HSE06-D3(BJ)": [-30.4, -20.9, -14.5], "ωB97M-V": [-27.6, -18.7, -12.7], "spread": [9.7, 7.8, 6.5]}}}, "fastest_reaction_by_r²SCAN+rVV10_at_250_C": {"equation": "HfCl₄ → HfCl₃* + Cl*", "doubts": ["Some of these results are doubtful; see the notes after them."], "sort": "scission of its Hf–Cl bond", "lengths_at_its_top_Å": {"Hf–Cl, parting": 3.61, "Hf–O, forming": 2.08, "Cl–La, forming": 4.55}, "bader_charge_of_the_gas's_atoms_at_its_end_e": -0.23, "reaction_energy_eV": {"r²SCAN+rVV10": -4.13, "rev-vdW-DF2": -3.65, "optB88-vdW": -3.84, "HSE06-D3(BJ)": -4.56, "ωB97M-V": -4.25, "spread": "0.91 eV (22%)"}, "vibrations": "calculated", "log10_prefactor_per_second_at_250_C": 12.9, "notes_on_the_results": {"doubts": ["By r²SCAN+rVV10 at 250 °C its product mostly falls back, so its rate rests on the assumed further step, and would be higher if that is quicker."]}}, "other_reactions": [{"equation": "O–H* + HfCl₄ → O–HfCl₃* + HCl", "doubts": ["Some of these results are doubtful; see the notes after them."], "notes_on_the_results": {"doubts": ["Its saddle is very loose, or another motion's."]}}], "notes_on_the_results": {"doubts": ["The face has rearranged under the bound molecule, in that 1 of its La–O and 1 of its O–H bonds parted. The binding includes that, and no barrier to it was searched for."]}}}, "inhibitor_on_the_clean_surfaces": {"Cu(111)": {"cell": "0.88 nm², 64 atoms before the gas, 4×4 k-points and 510 eV", "whole_molecule": {"held_by": "1 bond between its S and the face's Cu", "shortest_distances_Å": {"its S to the face's Cu": 2.34}, "bader_charge_of_the_bound_molecule_e": 0.05, "binding_energy_eV": {"r²SCAN+rVV10": -1.14, "rev-vdW-DF2": -0.9, "optB88-vdW": -1.0, "spread": "0.24 eV (21%)"}, "vibrations": "calculated", "desorption": {"log10_prefactor_per_second_at_250_C": 17.3, "log10_rate_constant_per_second": {"r²SCAN+rVV10": [4.6, 7.0, 8.7], "rev-vdW-DF2": [7.4, 9.3, 10.6], "optB88-vdW": [6.3, 8.4, 9.9], "spread": [2.8, 2.3, 1.9]}}}, "fastest_reaction_by_r²SCAN+rVV10_at_250_C": {"equation": "BuSH → SBu* + H*, by S–H scission", "doubts": ["Some of these results are doubtful; see the notes after them."], "sort": "scission of its S–H bond", "lengths_at_its_top_Å": {"S–H, parting": 1.67}, "bader_charge_of_the_gas's_atoms_at_its_end_e": -0.68, "reaction_energy_eV": {"r²SCAN+rVV10": -1.89, "rev-vdW-DF2": -1.42, "optB88-vdW": -1.44, "spread": "0.47 eV (25%)"}, "vibrations": "calculated", "log10_prefactor_per_second_at_250_C": 13.1, "notes_on_the_results": {"doubts": ["Its reaction energy is that of a lower form of the product, to which no way was calculated."]}}, "other_reactions": [{"equation": "BuSH → SH* + C₄H₉*", "doubts": ["Some of these results are doubtful; see the notes after them."], "r²SCAN+rVV10": {"reaction_energy_eV": -1.34}, "notes_on_the_results": {"doubts": ["At 250 °C its product mostly falls back.", "Its reaction energy is that of a lower form of the product, to which no way was calculated."]}}]}, "La₂O₃": {"cell": "1.20 nm², 108 atoms before the gas, 1×1 k-points and 540 eV", "doubts": ["Some of these results are doubtful; see the notes after them."], "whole_molecule": {"held_by": "1 hydrogen bond between its H and the face's O and 1 hydrogen bond between its S and the face's H", "shortest_distances_Å": {"its H to the face's O": 1.67, "its S to the face's H": 2.34}, "its_most_stretched_bond": "S–H, by 5%", "bader_charge_of_the_bound_molecule_e": -0.06, "binding_energy_eV": {"r²SCAN+rVV10": -0.82, "rev-vdW-DF2": -0.68, "optB88-vdW": -0.86, "HSE06-D3(BJ)": -0.98, "ωB97M-V": -0.74, "spread": "0.30 eV (37%)"}, "vibrations": "calculated", "desorption": {"log10_prefactor_per_second_at_250_C": 17.6, "log10_rate_constant_per_second": {"r²SCAN+rVV10": [8.7, 10.5, 11.6], "rev-vdW-DF2": [10.3, 11.7, 12.7], "optB88-vdW": [8.3, 10.1, 11.3], "HSE06-D3(BJ)": [6.8, 8.9, 10.2], "ωB97M-V": [9.7, 11.2, 12.2], "spread": [3.5, 2.8, 2.5]}}}, "fastest_reaction_by_r²SCAN+rVV10_at_250_C": {"equation": "OH* + BuSH → SBu* + H₂O", "doubts": ["Some of these results are doubtful; see the notes after them."], "sort": "condensation of its S–H with the face's O–H group", "desorption_barrier_of_the_by_product_eV": {"r²SCAN+rVV10": 0.81, "rev-vdW-DF2": 0.73, "optB88-vdW": 0.79, "HSE06-D3(BJ)": 0.71, "ωB97M-V": 0.71, "spread": "0.10 eV (12%)"}, "vibrations": "calculated", "notes_on_the_results": {"doubts": ["No barrier was found on the path to its product, so its rate is an upper limit."]}}, "other_reactions": [{"equation": "BuSH → SBu* + H*, by S–H scission", "r²SCAN+rVV10": {"reaction_energy_eV": -1.28}, "notes_on_the_results": {"doubts": ["No barrier was found.", "At 250 °C its product mostly falls back."]}}], "notes_on_the_results": {"doubts": ["The face has rearranged under the bound molecule, in that 1 of its La–O bonds parted. The binding includes that, and no barrier to it was searched for."]}}}, "inhibitor_layers": {"Cu(111)": {"form": "a layer of C₄H₉S from BuSH, held by S–Cu bonds (BuSH → C₄H₉S* + ½ H₂)", "molecules_in_the_cell": 9, "molecules_per_nm2": 6.1, "height_Å": 7.9, "bonds_to_the_face": {"S–Cu": {"for_each_molecule": 3.0, "mean_Å": 2.31}}, "share_of_the_face_hidden_from_above": 0.97, "widest_opening_from_above_Å": 0.4, "widest_opening_with_one_missing_Å": 2.2, "energy_of_adding_the_first_eV": {"r²SCAN+rVV10": -1.59, "rev-vdW-DF2": -1.2, "optB88-vdW": -1.23, "spread": "0.39 eV (25%)"}, "loss_by_heat": {"equation": "C₄H₉S* → C₄H₉* + S*", "doubts": ["Some of these results are doubtful; see the notes after them."], "reaction_energy_eV": {"r²SCAN+rVV10": 1.39, "rev-vdW-DF2": 1.29, "optB88-vdW": 1.25, "spread": "0.14 eV (10%)"}, "vibrations": "calculated and estimated", "log10_rate_of_crossing_its_top_per_molecule_per_second": {"r²SCAN+rVV10": [-1.6, 0.7], "rev-vdW-DF2": [-3.7, -0.5, 1.7], "optB88-vdW": [-3.4, -0.3, 1.9]}, "notes_on_the_results": {"doubts": ["By r²SCAN+rVV10 at 250 °C its product mostly falls back, so its rate of crossing is an upper limit on its decomposing by this path.", "In C₄H₉S* → C₄H₉* + S* nothing was followed to the gas. Its products lie where the path ended, which may be far above their lowest places. So the molecule may decompose nearly as fast as it crosses that top."]}}, "loss_by_H₂O": {"equation": "C₄H₉S* + H₂O → BuSH + OH*", "doubts": ["Some of these results are doubtful; see the notes after them."], "reaction_energy_with_the_by_product_in_the_gas_eV": {"r²SCAN+rVV10": 1.75, "optB88-vdW": 1.76}, "the_same_with_the_product_settled_to_a_lower_form_which_the_rates_do_not_use_eV": {"r²SCAN+rVV10": 1.51, "rev-vdW-DF2": 1.42, "optB88-vdW": 1.52, "spread": "0.10 eV (7%)"}, "vibrations": "calculated", "notes_on_the_results": {"doubts": ["A stretch of its way has no located saddle, and a higher one may lie there.", "This is of H₂O's binding. No bound state of the whole molecule was found."]}}}, "La₂O₃": {"form": "a layer of C₄H₉S from BuSH, held by S–La bonds, in place of some of the face's OH (BuSH + OH* → C₄H₉S* + H₂O)", "molecules_in_the_cell": 7, "molecules_per_nm2": 5.8, "height_Å": 6.4, "bonds_to_the_face": {"S–La": {"for_each_molecule": 3.0, "mean_Å": 3.07}}, "share_of_the_face_hidden_from_above": 0.98, "widest_opening_from_above_Å": 0.8, "widest_opening_with_one_missing_Å": 2.3, "face's_protons_left_in_the_cell": {"O–H": 5}, "energy_of_adding_the_first_eV": {"r²SCAN+rVV10": -0.5, "rev-vdW-DF2": -0.37, "optB88-vdW": -0.43, "HSE06-D3(BJ)": -0.83, "ωB97M-V": -0.54, "spread": "0.46 eV (92%)"}, "loss_by_heat": {"equation": "C₄H₉S* + H* → BuSH", "doubts": ["Some of these results are doubtful; see the notes after them."], "reaction_energy_with_the_by_product_in_the_gas_eV": {"r²SCAN+rVV10": 1.58, "rev-vdW-DF2": 1.28, "optB88-vdW": 1.51, "HSE06-D3(BJ)": 1.79, "ωB97M-V": 1.87, "spread": "0.59 eV (37%)"}, "vibrations": "calculated", "log10_rate_per_molecule_per_second": {"r²SCAN+rVV10": [1.7, 4.9, 6.9], "rev-vdW-DF2": [7.2, 8.3], "optB88-vdW": [2.5, 5.5, 7.5], "HSE06-D3(BJ)": [-0.8, 2.9], "ωB97M-V": [-1.7, 2.1, 4.7]}, "notes_on_the_results": {"doubts": ["The layer is crowded, in that its weakest molecule gains 0.5 eV less than a lone one in r²SCAN+rVV10. Any one molecule's loss can relieve that, so a fast loss may only thin the layer."]}}}}, "precursor_on_a_full_layer": {"Cu(111)": {"note": "These take the layer as given, though r²SCAN+rVV10 doesn't show it to stay at 350 °C.", "cell": "1.48 nm², with 234 atoms in the slab and its layer, 2×2 k-points and a cutoff of 510 eV", "whole_molecule": {"held_by": "no bond or hydrogen bond, going by distances", "shortest_distances_Å": {"its Hf to an inhibitor's H": 2.91}, "height_of_its_Hf_above_the_undisturbed_layer's_highest_heavy_atom_Å": 3.7, "bader_charge_of_the_bound_molecule_e": -0.02, "binding_energy_eV": {"r²SCAN+rVV10": -0.3, "rev-vdW-DF2": -0.29, "optB88-vdW": -0.44, "spread": "0.15 eV (50%)"}, "vibrations": "estimated", "desorption": {"log10_rate_constant_per_second": {"r²SCAN+rVV10": ["at once", "at once", "at once"], "rev-vdW-DF2": ["at once", "at once", "at once"], "optB88-vdW": [12.5, "at once", "at once"]}}}, "fastest_reaction_by_r²SCAN+rVV10_at_250_C": {"equation": "HfCl₄ → HfCl₃* + Cl*", "doubts": ["Its way in between the inhibitors wasn't followed all the way from the gas, and may have a higher point.", "Some of these results are doubtful; see the notes after them."], "sort": "scission of its Hf–Cl bond", "lengths_at_its_top_Å": {"Hf–Cl, parting": 3.44}, "vibrations": "from the clean face and estimated", "log10_prefactor_per_second_at_250_C": 12.7, "notes_on_the_results": {"doubts": ["Its product is a neutral HfC₄H₉SCl₃ with no bond to the face or the layer, which could desorb. That wasn't calculated, so its rate isn't that of anything's staying, and leaves out any escape before that product falls back.", "The search moved inhibitors by up to 2.3 Å across the face, and the energies include that. No barrier to those moves was calculated, so the layer may block more than this shows.", "Other bonds changed too, or an inhibitor was pushed up, and the energies include that."]}}}, "La₂O₃": {"note": "These take the layer as given, though r²SCAN+rVV10 doesn't show it to stay at 150 or 250 or 350 °C.", "cell": "1.20 nm², with 192 atoms in the slab and its layer, 1×1 k-points and a cutoff of 540 eV", "whole_molecule": {"held_by": "no bond or hydrogen bond, going by distances", "shortest_distances_Å": {"its Hf to an inhibitor's C": 3.71}, "height_of_its_Hf_above_the_undisturbed_layer's_highest_heavy_atom_Å": 3.0, "bader_charge_of_the_bound_molecule_e": 0.0, "binding_energy_eV": {"r²SCAN+rVV10": -0.35, "rev-vdW-DF2": -0.31, "optB88-vdW": -0.48, "HSE06-D3(BJ)": -0.42, "ωB97M-V": -0.39, "spread": "0.17 eV (49%)"}, "vibrations": "estimated", "desorption": {"log10_rate_constant_per_second": {"r²SCAN+rVV10": ["at once", "at once", "at once"], "rev-vdW-DF2": ["at once", "at once", "at once"], "optB88-vdW": [12.1, 13.0, "at once"], "HSE06-D3(BJ)": [12.8, "at once", "at once"], "ωB97M-V": ["at once", "at once", "at once"]}}}, "other_reactions": [{"equation": "HfCl₄ → HfCl₃* + Cl*", "doubts": ["Some of these results are doubtful; see the notes after them."], "notes_on_the_results": {"doubts": ["At 250 °C its product mostly falls back.", "Its saddle wasn't followed down to the reactants and the products.", "The search moved inhibitors by up to 2.1 Å across the face, and the energies include that. No barrier to those moves was calculated, so the layer may block more than this shows.", "Other bonds changed too, or an inhibitor was pushed up, and the energies include that."]}}]}}, "precursor_on_a_layer_with_one_molecule_missing": {"Cu(111)": {"note": "These take the layer as given, though r²SCAN+rVV10 doesn't show it to stay at 350 °C.", "cell": "1.48 nm², with 220 atoms in the slab and its layer, 2×2 k-points and a cutoff of 510 eV", "not_searched": ["The products of scission of its Hf–Cl bond didn't keep their bonds as DFT relaxed them."], "whole_molecule": {"held_by": "no bond or hydrogen bond, going by distances", "shortest_distances_Å": {"its Hf to an inhibitor's H": 3.04}, "height_of_its_Hf_above_the_undisturbed_layer's_highest_heavy_atom_Å": 1.5, "bader_charge_of_the_bound_molecule_e": 0.01, "binding_energy_eV": {"r²SCAN+rVV10": -0.52, "rev-vdW-DF2": -0.45, "optB88-vdW": -0.69, "spread": "0.24 eV (46%)"}, "vibrations": "estimated", "desorption": {"log10_prefactor_per_second_at_250_C": 16.5, "log10_rate_constant_per_second": {"r²SCAN+rVV10": [11.6, 12.6, "at once"], "rev-vdW-DF2": [12.4, "at once", "at once"], "optB88-vdW": [9.6, 10.9, 11.8], "spread": [2.8, null, null]}}}}, "La₂O₃": {"note": "These take the layer as given, though r²SCAN+rVV10 doesn't show it to stay at 150 or 250 or 350 °C.", "cell": "1.20 nm², with 180 atoms in the slab and its layer, 1×1 k-points and a cutoff of 540 eV", "whole_molecule": {"held_by": "no bond or hydrogen bond, going by distances", "shortest_distances_Å": {"its Hf to an inhibitor's H": 3.16}, "height_of_its_Hf_above_the_undisturbed_layer's_highest_heavy_atom_Å": 0.7, "bader_charge_of_the_bound_molecule_e": 0.01, "binding_energy_eV": {"r²SCAN+rVV10": -0.56, "rev-vdW-DF2": -0.49, "optB88-vdW": -0.75, "HSE06-D3(BJ)": -0.66, "ωB97M-V": -0.65, "spread": "0.26 eV (46%)"}, "vibrations": "estimated", "desorption": {"log10_prefactor_per_second_at_250_C": 16.5, "log10_rate_constant_per_second": {"r²SCAN+rVV10": [11.1, 12.2, 12.9], "rev-vdW-DF2": [11.9, 12.8, "at once"], "optB88-vdW": [8.8, 10.3, 11.3], "HSE06-D3(BJ)": [9.9, 11.2, 12.0], "ωB97M-V": [10.0, 11.3, 12.1], "spread": [3.1, 2.5, null]}}}}}, "comparison": {"about": "These are calculated steps on ideal slabs, and no forecast of whether or where a film grows, even where the methods agree. A rule that we built on such steps called 22 of 50 published cases of selective deposition rightly (44%), where always saying “no selectivity” gets 25. What follows comes from the same states as the rates above. The precursor's uptake is how often an empty site gains it for at least a second. Where the bound molecule stays that long, every collision is assumed to count, less any that a calculated saddle before that state turns back. Otherwise it's the collisions times the chance of its likeliest reaction that leaves its central atom there. It has a range where a product can fall back or carry that atom off, or where the whole molecule, if it ignored its neighbours, would fill most sites but leaves within a second, as the further step that uses that state up takes a second or no time. Where r²SCAN+rVV10 has a by-product leave within that second, its calculated exit is the further step, and gives no range. By our own criterion the inhibitor stays where a lone molecule takes the layer's form within 100 s at 100 Pa, and then can't return to the gas within a second. A form that loses an H to a metal, or an acidic one to a bare metallic nitride's N or a metal's adsorbed O (whose hop to the metal is assumed), stays instead unless it's over 0.2 eV uphill in free energy, with that H adsorbed or gone as H₂ at 0.1 Pa, and always where we lack the H's energy. The layer is then taken to be complete, unless heat removes one of its molecules, or takes one over the top of a scission on a metal (other than a β hydrogen's), within a second, which may only thin it, and the precursor then has no rate. Nor has it where a form that wouldn't last crosses such a top, or loses one of two fragments other than H, sooner than it returns to the gas. Otherwise, where no form stays the surface is taken to be clean, though a few molecules may still break there, and where only another form does, whose layer wasn't calculated, the precursor has no rate. A layer is full by our own cut-off on what a further molecule gains, and a missing molecule's site is as it was before the inhibitor came. Further bonds, cross-links and reactions of a molecule's leftover ligands are left out, and only a few sorts of loss were searched. A form that has given off a by-product is assumed not to return, though on a hydroxylated oxide it might, by taking a neighbouring OH's proton.", "the_inhibitor's_fate": {"Cu(111)": {"r²SCAN+rVV10": ["stays", "stays", "may decompose"], "rev-vdW-DF2": ["stays", "stays", "may decompose"], "optB88-vdW": ["stays", "stays", "thins or decomposes"]}, "La₂O₃": {"r²SCAN+rVV10": ["thins or decomposes", "thins or decomposes", "thins or decomposes"], "rev-vdW-DF2": ["thins or decomposes", "thins or decomposes", "thins or decomposes"], "optB88-vdW": ["thins or decomposes", "thins or decomposes", "thins or decomposes"], "HSE06-D3(BJ)": ["stays", "thins or decomposes", "thins or decomposes"], "ωB97M-V": ["stays", "thins or decomposes", "thins or decomposes"]}}, "log10_of_the_precursor's_uptake_on_Cu(111)_over_that_on_La₂O₃": {"without the inhibitor": {"r²SCAN+rVV10": ["-3.0 to 0.0", "-5.5 to 0.0", "-7.2 to 0.0"], "rev-vdW-DF2": ["-8.8 to 0.0", "-10.2 to 0.0", "-11.1 to -0.1"], "optB88-vdW": ["-8.1 to 0.0", "-9.6 to 0.0", "-10.6 to 0.0"], "spread": [5.8, 4.7, 3.9]}}, "at_250_C": {"the inhibitor": "By r²SCAN+rVV10, on Cu(111) the inhibitor stays, and on La₂O₃ it thins or decomposes. On Cu(111) heat breaks up a better-held molecule of the layer in very roughly 10^2 s (C₄H₉S* → C₄H₉* + S*, +1.4 eV), though its fragments lie so high, where its path ended, that they would nearly always rejoin. What that leaves can differ from the calculated gap. On La₂O₃ heat removes a better-held molecule of the layer in about 10^-5 s (C₄H₉S* + H* → BuSH, +1.6 eV). What that leaves can differ from the calculated gap.", "without the inhibitor": "By r²SCAN+rVV10, on Cu(111) the precursor is taken up by reacting (HfCl₄ → HfCl₃* + Cl*), at about 10^-1 s⁻¹, or at about 10^4 s⁻¹ if that product, which can fall back, is used up at once. On La₂O₃ the precursor binds by 3.9 eV and stays, and is assumed to be taken up at every collision, which is an upper limit, as any barrier on its way in is left out. On La₂O₃ the face has to rearrange to reach its bound state. Its calculated uptake is left undecided between the two by all 3 methods."}}, "run_times": {"about": "Measured hours of all the calculations that this pair draws on, most of which other records share. A card is a GPU.", "programs": ["dft", "dft", "PET-MAD-S 1.6.0", "dft-python", "simple-dftd3 1.7"], "r²SCAN+rVV10": {"core_hours": 1326.51}, "rev-vdW-DF2": {"core_hours": 205.13}, "optB88-vdW": {"core_hours": 211.67}, "HSE06-D3(BJ)": {"core_hours": 137.16}, "ωB97M-V": {"core_hours": 546.56}, "searches, and other runs": {"core_hours": 1135.35, "card_hours": 0.36}}}